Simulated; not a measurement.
{"formula": "Sr2BiInO6", "space_group": "Pn-3", "property": "band gap", "method": {"name": "HSE06, without phonons or spin–orbit coupling, but for the values that name the coupling", "program": "dft", "known_error": "In our tests on 31 oxides and halides of Zn, Cd, Ga, In, Ge, Sn or Sb, HSE06's gap was nearly always narrower than the measured one, by 0.55 eV on average."}, "notes": ["The change that spin–orbit coupling makes to the gap is from HSE06 made self-consistent with it."], "values": {"band_gap_eV": 2.02, "gap_type": "direct", "valence_top_at": "Γ", "conduction_bottom_at": "Γ", "least_direct_gap_eV": 2.02, "band_gap_with_spin_orbit_eV": 2.02, "least_direct_gap_with_spin_orbit_eV": 2.02}, "structure": {"origin_choice": 2, "cell": {"a": 8.305}, "sites": [["Sr", "2a", 0.25, 0.25, 0.25], ["Sr", "6d", 0.25, 0.75, 0.75], ["Bi", "4b", 0, 0, 0], ["In", "4c", 0.5, 0.5, 0.5], ["O", "24h", 0.0324, 0.5385, 0.7467]], "relaxed_in": "r²SCAN", "starting_structure": "a calculated one from the Materials Project"}, "ground_state": {"method": "r²SCAN", "program": "dft", "energy_above_hull_meV_per_atom": 30, "band_gap_eV": 1.23, "band_gap_with_spin_orbit_eV": 1.25, "magnetic_order": "none"}, "notes_on_the_results": {"notes": ["The remaining notes are on the crystal's structure and ground state.", "The crystal lies 30 meV per atom above another structure of this formula, one from Alexandria in space group P2_1/c."]}, "run_times": {"this_property": ["HSE06 single point, 2 runs (40 atoms): 21 s (2×2×2 k-mesh) and 34 s (32 k-points) on 16 vCPUs (AMD EPYC).", "HSE06+SOC single point (40 atoms, 2×2×2 k-mesh): 98 s on 32 vCPUs (Intel Xeon).", "Together these used 67 vCPU-minutes."]}}